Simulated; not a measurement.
{"formula": "Zr2AuZn2", "space_group": "C2/m", "property": "optical response and colour of a metal", "method": {"name": "r²SCAN", "program": "dft", "known_error": "In our tests on 21 metals, its reflectance near 633 nm missed the measured one by 4 percentage points in the median, but by 19 to 28 in copper, TiN and AuAl₂, and in an earlier test by 38 in VN."}, "notes": ["The spectrum is that of independent particles, without local fields or spin–orbit coupling. The free electrons' damping isn't calculated, but taken as 0.1 eV. The transitions between bands are smeared by 0.1 eV, and their lifetimes, which would smooth peaks and dips, are left out.", "A reflectance is a flat surface's at normal incidence, and the colour is that of its mirror reflection in daylight. They and ε are means over polarisations. The film is free-standing and has that mean ε, and the sunlight is AM1.5G. The sphere is far smaller than the wavelength, and a value for a range is a mean over photon energy.", "r²SCAN puts the filled d bands of Au too high, so any transitions from them begin too low, in a true metal by some tenths of an eV.", "The lowest plasmon is taken as the first energy at which ε₁ rises through zero with an ε₂ under 2, or under 5 if that zero is sharp. The strongest peak of energy loss can lie far higher. Over 8 eV ε₁ often grazes zero, so the plasmon can be many eV wide, and another zero could have counted. Its energy hasn't been tested against measurement."], "structure": {"cell": {"a": 10.119, "b": 4.408, "c": 8.896, "beta": 112.39}, "sites": [["Zr", "4i", 0.0225, 0, 0.3312], ["Zr", "4i", 0.1736, 0, 0.0835], ["Au", "4i", 0.2679, 0, 0.6743], ["Zn", "4i", 0.3684, 0, 0.4279], ["Zn", "4i", 0.4693, 0, 0.1229]], "relaxed_in": "r²SCAN", "starting_structure": "a calculated one from the Alexandria database"}, "values": {"unscreened_plasma_energy_of_free_electrons_eV": 3.12, "least_unscreened_plasma_energy_over_polarisations_eV": 2.61, "polarisation_of_plasmon_and_onset": "in the direction in which the crystal conducts best", "lowest_plasmon_eV": 14.53, "interband_onset_eV": null, "reflectance_percent": {"450 nm": 50, "550 nm": 53, "633 nm": 57, "650 nm": 57}, "permittivity_at_633_nm": {"ε1": -4.8, "ε2": 19}, "interband_ε2": {"0.5 eV": 70, "0.75 eV": 58, "1 eV": 44, "1.25 eV": 33, "1.5 eV": 25, "2 eV": 18, "3 eV": 11, "5 eV": 9.2}, "plasmonic_quality_−ε1/ε2_at_633_nm": 0.25, "colour_CIELAB": {"L*": 78, "a*": 2, "b*": 3, "C*": 4}, "sunlight_absorbed_by_an_opaque_piece_percent": 41, "daylight_through_a_10_nm_film_percent": 28, "width_of_hyperbolic_range_eV": 0.0, "absorption_of_a_small_sphere_in_water_um2_per_um3": {"400 to 700 nm": 17, "700 to 1350 nm": 5.2}, "mean_interband_ε2_from_800_to_2500_nm": 44}, "ground_state": {"method": "r²SCAN", "program": "dft", "energy_above_hull_meV_per_atom": 93, "magnetic_order": "none"}, "notes_on_the_results": {"notes": ["The free electrons' plasma energy is 3.12 eV (3.6 at 26° from a, 3.1 at 49° from c and 2.6 along b). The plasmon is given for light polarised in the direction in which the crystal conducts best. That polarisation's ε₁ first rises through zero at 4.49 eV, but with an ε₂ of 6.8 that is too damped to count as a plasmon. The lowest zero that is sharp, or has little loss, is the plasmon at 14.53 eV.", "Up to 8 eV, the mean ε₂ of the transitions between bands has a local peak of 9.4 at 5.2 eV. For light polarised in the direction in which the crystal conducts best, the ε₂ of the transitions between bands is already over 1 at 0.3 eV, the lowest energy that is looked at, so no onset is given. A clear window, in which it stays under 1 just above the plasmon, is looked for only where the plasmon lies under 5 eV.", "At 633 nm, by axis, ε is −9.9 + 25i at 17° from c, −2.6 + 15i at 39° from a and −1.9 + 17i along b. Depending on the polarisation, the reflectance runs from 53 to 65%, a contrast of 13 points by the unrounded values.", "The absorption of a small sphere of it in water has no strong, clear peak between 0.5 and 5 eV, but rises to 48 μm² per μm³ by 5 eV. The sphere's plasmon needs ε₁ near −3.5 and a small ε₂.", "From 2.12 eV to 5.84 eV, ε₁ is negative for one polarisation and positive for another, and that is the widest of several such stretches. But to count as hyperbolic it has to be larger in size than ε₂ in both, and no such range is 0.05 eV wide. Within that stretch it comes nearest at 3.16 eV, where ε is −5.5 + 10i at 11° from c and 1.8 + 11i along b."]}, "run_times": {"this_property": ["r²SCAN single point with independent-particle optics (10 atoms, 384 k-points, 192-point k-mesh for the optics, 143 bands, k·p interpolation between the k-points): 55 s on 16 vCPUs (Intel Xeon)."]}}